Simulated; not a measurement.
{"series": "The residual resistivity of W (bcc) with Ge on sites of W", "what_changes": "their number", "about": "These values are gathered from the members' own records, and the series may have further members that aren't given here. A pair of members is compared in the methods that have both. The methods disagree on it if two put it in opposite orders, each by more than any stated margin, and it's otherwise too close to tell if one is within that margin. Signs are counted likewise. A percentage is null where the mean size is within the margin. Agreement between methods doesn't show that they're right.", "quantities": [{"quantity": "the residual resistivity, in µΩ·cm", "methods_and_checks": ["The Kubo–Greenwood formula on plane-wave DFT in VASP, with our own extrapolation from an added scattering rate η to none, in three random supercells of about 200 sites, with their atoms at rest after relaxations by a learned potential and then PBEsol. The cells' scatter leaves a value unsure by several per cent or more, in all the methods alike, so close members' order is unsure. We didn't calculate whether a crystal would hold so much disorder. We compared about 680 of our results with about 3 defects for each 100 sites, in PBEsol, with the dilute limit by another method and program, which they needn't match exactly. In hosts with ample carriers, about 530 defects with no spin gave a median of 0.99 times that limit, with four fifths between 0.78 and 1.22 times, and all between 0.3 and 2.5. Another 70 weak scatterers, whose limit is under 5 µΩ·cm, gave 0.8 to 2.3 times, and 34 that were run with spin 0.2 to 1.9. In semimetals and other hosts with few carriers, 46 gave 0.1 to 3.3 times. That leaves out the cases that we call unresolved and ten whose guests lay in another place, and no larger amount was compared. The functionals share these errors, so their spread is no bound on them. This method narrowly passed its lab check on crystals. r²SCAN (or PBEsol, for three with moments) was off by a factor of 1.32 on average, where our limit for passing is 1.35, against the measured residual resistivities of 21 crystals with 2 to 26% of vacancies or solutes. It gave 0.6 to 1.3 times the measured value, but 3.5 times for one nitride whose perfect crystal is unstable. It put in the right order all ten pairs that differ only in amount, and whose measured values differ by over 20%. None had interstitials or exchanged atoms, and none was of NiAl, TiN, Ru, Mo, Rh or Ir."], "members": [{"member": "3.0 for each 100 of all its sites", "note": "Spin–orbit coupling, which these values lack, raised the resistivity of a lone defect of their sort by 50% in our other runs.", "r²SCAN": 30.3, "PBEsol": 25.6, "LDA": 24.2}, {"member": "6.0 for each 100 of all its sites", "note": "Spin–orbit coupling, which these values lack, raised the resistivity of a lone defect of their sort by 50% in our other runs.", "r²SCAN": 76.0, "PBEsol": 66.8, "LDA": 61.8}, {"member": "12.0 for each 100 of all its sites", "note": "Spin–orbit coupling, which these values lack, raised the resistivity of a lone defect of their sort by 50% in our other runs.", "r²SCAN": 123.0, "PBEsol": 120.0, "LDA": 117.0}], "agreement": {"margin": 2.0, "all methods": {"on_each_member's_sign": {"agree": 3, "disagree": 0}, "on_each_pair's_order": {"agree": 3, "disagree": 0}}, "PBEsol against r²SCAN": {"on_each_member's_sign": {"agree": 3, "disagree": 0}, "on_each_pair's_order": {"agree": 3, "disagree": 0}, "mean_difference": -5.63, "mean_absolute_difference_as_percent_of_the_mean_size": 7.4, "mean_absolute_difference_in_changes_between_members_as_percent_of_their_mean_size": 6.7}, "LDA against r²SCAN": {"on_each_member's_sign": {"agree": 3, "disagree": 0}, "on_each_pair's_order": {"agree": 3, "disagree": 0}, "mean_difference": -8.77, "mean_absolute_difference_as_percent_of_the_mean_size": 11.5, "mean_absolute_difference_in_changes_between_members_as_percent_of_their_mean_size": 8.8}}}]}